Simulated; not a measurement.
{"title": "SiH₃CH₃(g) → SiH₂CH₃* + H*, at the two atoms of one dimer (bare Ge and bare Ge) on Ge(001)-2×1, strained by +1.5% in its plane", "sort": "dissociative adsorption", "process": "epitaxy on Ge from the vapour, or its doping, pretreatment or contamination", "equation": "SiH₃CH₃(g) → SiH₂CH₃* + H*", "surface": "Ge(001)-2×1, strained by +1.5% in its plane: rows of dimers, eight to a cell. It is clean. The site is the two atoms of one dimer (Ge and Ge), which are bare. In the equation, * marks a group on the surface.", "molecules": ["methylsilane"], "series": [{"series": "dissociative adsorption, as the strain changes (reaction: SiH₃CH₃(g) → SiH₂CH₃* + H*; crystal: Ge; face: (001)-2×1; cover of the other sites: none; at the two atoms of one dimer (bare Ge and bare Ge))", "what_changes": "the strain", "here": "strained by +1.5% in its plane"}, {"series": "dissociative adsorption, as the crystal changes (reaction: SiH₃CH₃(g) → SiH₂CH₃* + H*; face: (001)-2×1; cover of the other sites: none; site: the two atoms of one dimer; strain: strained by +1.5% in its plane)", "what_changes": "the crystal", "here": "Ge, at the two atoms of one dimer (bare Ge and bare Ge)"}, {"series": "dissociative adsorption, as the reaction changes (crystal: Ge; face: (001)-2×1; cover of the other sites: none; strain: strained by +1.5% in its plane; at the two atoms of one dimer (bare Ge and bare Ge))", "what_changes": "the reaction", "here": "SiH₃CH₃(g) → SiH₂CH₃* + H*"}], "method": {"slab": "The slab has 7 atomic layers, and was built, before its strain, at the bulk's r²SCAN+rVV10 lattice constants. Its lowest two layers are held, as is the underside's ending of H. The top's reconstruction and cover were chosen, and weren't tested against others. For this record DFT relaxed all but the 64 held atoms of the slab's 144 (Ge₁₁₂H₃₂), in a periodic cell of 16.24 by 16.24 Å at 90° (2.64 nm²) that is 27.5 Å high.", "dft": "Plane-wave PAW DFT in our DFT code, with a cutoff of 510 eV (around which the plane waves fade out), the single k-point (0.25, 0.25), Gaussian smearing of 0.02 eV and a dipole correction. Each gas is one molecule in a box, at the same cutoff. Structures were converged on r²SCAN+rVV10's own forces, to 0.03 eV/Å unless a doubt says otherwise, by our optimiser, in which a learned potential only chooses the next point. Each energy is then a single point with a search for lower electronic states, magnetic ones included. The values in HSE06-D3(BJ), rev-vdW-DF2 and RPBE are such single points on r²SCAN+rVV10's structures, and not those methods' own minima or saddles. RPBE has no dispersion term, so can put a state that dispersion binds, as it does a large adsorbed molecule, far too high.", "search": "Paths were searched with the potential PET-MAD (PET-MAD-S 1.6, learned from r²SCAN without spin), with D3(BJ) added. From 2 choices of reacting atoms it relaxed 219 poses with the bonds half made, tried to climb from 33 of them to saddles, and drove the bonds from 20 other starts, and found 11 paths, repeats included. Some of those tries were on this slab with its other bare atoms of group IV capped by H, since the potential can let them catch the fragments. A saddle from there was only a first guess on the bare slab. 3 of the lowest paths were then tried in DFT. The record gives one that runs downhill from the gas if there is one, and otherwise the lowest, preferring those without side reactions. Each saddle has a negative curvature in DFT, and was followed down on both sides. A lower path, or another reaction altogether, may exist. Any barrier between the gas and the path's start wasn't searched for in DFT.", "zero_point_terms": "They are harmonic, from the vibrations of 14 atoms at and around the reacting bonds, with all the others held. Each is for r²SCAN+rVV10's own states, and needn't suit a method whose value is between others.", "warnings": "The optimiser's points go through the program's interface for dynamics, which can warn of a trajectory's energy whenever the search jumps to an unrelated structure. A real change of electronic state at a given structure shows against its single point, and is then listed as a doubt."}, "known_errors": ["This sort of step missed our check against measurements. Against 3 measured activation energies of hydrides' and HCl's sticking on Si(001) and Ge(001), with zero-point terms added and the lowest of our mechanisms for each, r²SCAN+rVV10 was off by 0.33 eV on average (98% of their mean size), and too low in each. On the same structures the error was 0.26 eV (77%) in HSE06-D3(BJ), 0.21 eV (62%) in rev-vdW-DF2, 0.19 eV (57%) in RPBE. An apparent activation energy of sticking is only a rough measure of the saddle's energy from the gas.", "In 94 random steps of this kind, a second search with two to four times the tries found a path more than 0.1 eV lower, or one with no barrier, in 6, where barriers averaged 1.0 eV. Six slower ones hadn't ended, and neither search can find a mechanism that wasn't among its routes.", "On our structures, mostly of non-metals, VASP's single points repeated 133 of r²SCAN+rVV10's barriers to 0.008 eV on average (1% of their mean size), and 159 reaction energies to 0.012 eV (1%). A finer k-mesh moved such values by under 0.01 eV on average (under 1%), and by 0.17 eV at most.", "Energies are electronic ones, extrapolated to no smearing, with no zero-point, thermal or entropy terms and no spin–orbit coupling. They hold for this slab and coverage, and the slab's size wasn't varied for this case."], "reacting_bonds": {"site_and_mechanism": "SiH₂CH₃ goes to a surface Ge atom and H to the other", "bonds_to_form": ["Si145–Ge12", "H150–Ge11"], "bonds_to_break": ["Si145–H150"]}, "outcome": "One saddle was found on the path.", "values": [{"quantity": "barrier", "definition": "The energy of the saddle less that of the adsorbed complex. The path itself starts 0.06 eV above the latter, and no barrier between those two was calculated.", "eV": {"r²SCAN+rVV10": 0.58, "HSE06-D3(BJ)": 0.7, "rev-vdW-DF2": 0.67, "RPBE": 0.48}, "agreement": "The slab's 3 methods with dispersion span 0.12 eV, or 21% of r²SCAN+rVV10's value.", "zero_point_term_to_add_eV": {"r²SCAN+rVV10": -0.05}}, {"quantity": "saddle's energy from the gas", "definition": "The energy of the saddle less that of the reactants apart. It's negative where the saddle lies below the gas's level.", "eV": {"r²SCAN+rVV10": 0.06, "HSE06-D3(BJ)": 0.06, "rev-vdW-DF2": 0.27, "RPBE": 0.73}, "agreement": "The slab's 3 methods with dispersion agree on the sign, and span 0.21 eV. RPBE, without dispersion, has the same sign as r²SCAN+rVV10.", "zero_point_term_to_add_eV": {"r²SCAN+rVV10": -0.03}}, {"quantity": "reverse barrier", "definition": "The energy of the saddle less that of the path's end.", "eV": {"r²SCAN+rVV10": 1.68, "HSE06-D3(BJ)": 1.74, "rev-vdW-DF2": 1.51, "RPBE": 1.54}, "agreement": "The slab's 3 methods with dispersion span 0.23 eV, or 14% of r²SCAN+rVV10's value.", "zero_point_term_to_add_eV": {"r²SCAN+rVV10": -0.05}}, {"quantity": "largest rise", "definition": "Each method's own largest rise from one state to a later one, between the reactants and the products, among the states that it calculated. In r²SCAN+rVV10 it's from the adsorbed complex to the saddle.", "eV": {"r²SCAN+rVV10": 0.58, "HSE06-D3(BJ)": 0.7, "rev-vdW-DF2": 0.67, "RPBE": 0.73}, "agreement": "The slab's 3 methods with dispersion span 0.12 eV, or 21% of r²SCAN+rVV10's value.", "zero_point_term_to_add_eV": {"r²SCAN+rVV10": -0.05}}, {"quantity": "adsorption energy", "definition": "The energy of the adsorbed complex less that of the reactants apart. It's negative where the gas binds, before it reacts. Only places near the reacting sites were searched.", "eV": {"r²SCAN+rVV10": -0.52, "HSE06-D3(BJ)": -0.64, "rev-vdW-DF2": -0.4, "RPBE": 0.25}, "agreement": "The slab's 3 methods with dispersion agree on the sign, and span 0.24 eV, or 46% of r²SCAN+rVV10's value. RPBE, without dispersion, has the opposite sign to r²SCAN+rVV10.", "zero_point_term_to_add_eV": {"r²SCAN+rVV10": 0.02}}, {"quantity": "reaction energy", "definition": "The energy of the path's end less that of the reactants apart. It's negative where the step releases energy. The product is the minimum in which this path ends, and may not be the lowest.", "eV": {"r²SCAN+rVV10": -1.62, "HSE06-D3(BJ)": -1.68, "rev-vdW-DF2": -1.24, "RPBE": -0.81}, "agreement": "The slab's 3 methods with dispersion agree on the sign, and span 0.44 eV, or 27% of r²SCAN+rVV10's value. RPBE, without dispersion, has the same sign as r²SCAN+rVV10.", "zero_point_term_to_add_eV": {"r²SCAN+rVV10": 0.03}}], "rate_constants": {"about": "log₁₀ of rates in s⁻¹ over one saddle at one site, by harmonic transition-state theory. Each takes its method's energies, and r²SCAN+rVV10's quantum vibrations of the atoms that the zero-point terms cover, with those under 50 cm⁻¹ raised to that. The spread is that of the methods with dispersion. It isn't the whole error, since tunnelling, other paths, anharmonic motion and the other atoms' entropy are left out. None is given where a barrier is too low for the theory, or from a molecule that the method binds by under 3kT. They haven't been checked against measurements, and aren't rates of growth or etching.", "tables": [{"of": "From the gas over the saddle. It's for a free site and an ideal gas at 1 Torr, and holds while adsorbed molecules mostly desorb again. None is given where they would mostly fill the site.", "rates": [{"celsius": 300, "log10_per_second": {"r²SCAN+rVV10": 1.0, "HSE06-D3(BJ)": 1.0, "rev-vdW-DF2": -0.9, "RPBE": -4.9}, "spread_in_decades": 1.9}, {"celsius": 400, "log10_per_second": {"r²SCAN+rVV10": 1.1, "HSE06-D3(BJ)": 1.2, "rev-vdW-DF2": -0.5, "RPBE": -3.9}, "spread_in_decades": 1.7}, {"celsius": 500, "log10_per_second": {"r²SCAN+rVV10": 1.3, "HSE06-D3(BJ)": 1.3, "rev-vdW-DF2": -0.1, "RPBE": -3.1}, "spread_in_decades": 1.4}]}, {"of": "From the adsorbed complex over the saddle. The molecule can desorb instead, so this doesn't rank gases by how readily they react.", "rates": [{"celsius": 300, "log10_per_second": {"r²SCAN+rVV10": 7.5, "HSE06-D3(BJ)": 6.4, "rev-vdW-DF2": 6.7, "RPBE": null}, "spread_in_decades": 1.1}, {"celsius": 400, "log10_per_second": {"r²SCAN+rVV10": 8.2, "HSE06-D3(BJ)": 7.3, "rev-vdW-DF2": 7.5, "RPBE": null}, "spread_in_decades": 0.9}, {"celsius": 500, "log10_per_second": {"r²SCAN+rVV10": 8.7, "HSE06-D3(BJ)": 7.9, "rev-vdW-DF2": 8.1, "RPBE": null}, "spread_in_decades": 0.8}]}, {"of": "Backwards from the path's end over the saddle.", "rates": [{"celsius": 300, "log10_per_second": {"r²SCAN+rVV10": -1.5, "HSE06-D3(BJ)": -2.1, "rev-vdW-DF2": 0.0, "RPBE": -0.3}, "spread_in_decades": 2.1}, {"celsius": 400, "log10_per_second": {"r²SCAN+rVV10": 0.6, "HSE06-D3(BJ)": 0.2, "rev-vdW-DF2": 1.9, "RPBE": 1.7}, "spread_in_decades": 1.7}, {"celsius": 500, "log10_per_second": {"r²SCAN+rVV10": 2.2, "HSE06-D3(BJ)": 1.8, "rev-vdW-DF2": 3.3, "RPBE": 3.1}, "spread_in_decades": 1.5}]}]}, "states": {"about": "All of these are r²SCAN+rVV10's, unless a key names another method. An atom's number is its place in the cell, and a bonded neighbour is any atom within about 1.3 times the sum of the covalent radii, which at a saddle can be a mere contact. Energies count from the surface before the step, with any arriving gas far away. An imaginary wavenumber is from DFT's curvature along a direction that the optimiser's model gave, so its size is a lower limit. Stiff vibrations are the harmonic ones above 1300 cm⁻¹, of the atoms around the reacting bonds alone. Bader's charges are left out where their basins were doubtful, and on a slab with covalent bonds between like atoms, where their signs can mislead. Löwdin's are on another scale, and are too positive by the electrons that their orbitals miss, as their mean shows. A slab's gap and edges are those of the whole thin slab at its k-points, surface states and underside included, so they aren't the material's own. Those points omit Γ, so they can overstate even the slab's gap, and serve only to compare states. Where a molecule has no bound empty level, its LUMO is a state of its box. The dipole is the whole cell's, and is positive where its positive end is on top.", "in_order": [{"state": "the surface before the step", "is": "a minimum", "bonded_neighbours_Å": {"Ge11": "Ge23 2.46, Ge27 2.46, Ge12 2.54", "Ge12": "Ge11 2.54, Ge24 2.54, Ge28 2.54"}, "loewdin_charges_e": {"Ge11": 0.2, "Ge12": -0.09, "mean of all atoms": 0.03}, "gap_eV": {"r²SCAN+rVV10": 0.62, "HSE06-D3(BJ)": 0.96}, "band_edges_from_the_vacuum_eV": {"r²SCAN+rVV10": {"highest_filled": -5.13, "lowest_empty": -4.51}, "HSE06-D3(BJ)": {"highest_filled": -5.22, "lowest_empty": -4.25}}, "dipole_e_Å": -0.1}, {"state": "the arriving gas", "is": "a molecule of SiCH₆", "lengths_Å": {"Si145–H150": 1.48}, "stiff_vibrations_per_cm": [1457, 1458, 2216, 2217, 2221, 3039, 3117, 3118], "bonded_neighbours_Å": {"Si145": "H152 1.48, H151 1.48, H150 1.48, C146 1.87", "H150": "Si145 1.48"}, "loewdin_charges_e": {"Si145": 0.74, "H150": -0.1, "mean of all atoms": 0.04}, "homo_lumo_gap_eV": {"r²SCAN+rVV10": 8.06, "HSE06-D3(BJ)": 8.33}}, {"state": "the adsorbed complex", "is": "a minimum off the path, the lowest that was found with the gas whole, which may lie at another site", "energy_eV": -0.52, "lengths_Å": {"Si145–H150": 1.56, "H150–Ge11": 1.92, "Si145–Ge11": 3.06}, "stiff_vibrations_per_cm": [1442, 1443, 1778, 2234, 2253, 3026, 3105, 3117], "bonded_neighbours_Å": {"Ge11": "H150 1.92, Ge27 2.49, Ge23 2.49, Ge12 2.58", "Si145": "H151 1.48, H152 1.48, H150 1.56, C146 1.85", "H150": "Si145 1.56, Ge11 1.92"}, "loewdin_charges_e": {"Ge11": 0.18, "Si145": 0.81, "H150": -0.08, "mean of all atoms": 0.03}, "gap_eV": {"r²SCAN+rVV10": 0.63, "HSE06-D3(BJ)": 0.97}, "dipole_e_Å": 0.22}, {"state": "the path's start", "is": "a minimum", "energy_eV": -0.46, "lengths_Å": {"Si145–Ge12": 3.84, "H150–Ge11": 1.9, "Si145–H150": 1.54}}, {"state": "the saddle", "is": "a saddle", "energy_eV": 0.06, "lengths_Å": {"Si145–Ge12": 2.73, "H150–Ge11": 1.68, "Si145–H150": 1.78}, "angles_deg": {"H150–Si145–Ge12": 76, "Si145–H150–Ge11": 127}, "imaginary_wavenumber_per_cm": 231, "stiff_vibrations_per_cm": [1439, 1451, 1555, 2117, 2178, 3020, 3094, 3127], "bonded_neighbours_Å": {"Ge11": "H150 1.68, Ge27 2.48, Ge23 2.48, Ge12 2.52", "Ge12": "Ge28 2.50, Ge24 2.50, Ge11 2.52, Si145 2.73", "Si145": "H152 1.49, H151 1.50, H150 1.78, C146 1.87, Ge12 2.73", "H150": "Ge11 1.68, Si145 1.78"}, "loewdin_charges_e": {"Ge11": 0.12, "Ge12": -0.13, "Si145": 0.77, "H150": -0.06, "mean of all atoms": 0.03}, "gap_eV": {"r²SCAN+rVV10": 0.67, "HSE06-D3(BJ)": 1.01}, "dipole_e_Å": 0.1}, {"state": "the path's end", "is": "a minimum", "energy_eV": -1.62, "lengths_Å": {"Si145–Ge12": 2.38, "H150–Ge11": 1.54, "Si145–H150": 4.03}, "stiff_vibrations_per_cm": [1448, 1451, 2032, 2176, 2194, 3026, 3098, 3105], "bonded_neighbours_Å": {"Ge11": "H150 1.54, Ge23 2.48, Ge27 2.48, Ge12 2.51", "Ge12": "Si145 2.38, Ge28 2.47, Ge24 2.48, Ge11 2.51", "Si145": "H151 1.49, H152 1.49, C146 1.87, Ge12 2.38", "H150": "Ge11 1.54"}, "loewdin_charges_e": {"Ge11": 0.08, "Ge12": -0.02, "Si145": 0.64, "H150": -0.02, "mean of all atoms": 0.03}, "gap_eV": {"r²SCAN+rVV10": 0.65, "HSE06-D3(BJ)": 0.99}, "dipole_e_Å": 0.05}]}, "structures": {"about": "Positions in Å of the reacting groups and the atoms that hold them, with the vacuum along +z. The slab is periodic in its plane, so two bonded atoms may be printed a cell apart. The minima and saddles are r²SCAN+rVV10's.", "the path's start": "Ge11 9.06 8.12 14.91; Ge12 11.53 8.13 15.64; Ge23 8.23 5.96 14.02; Ge24 12.07 6.22 14.04; Ge27 8.23 10.28 14.01; Ge28 12.07 10.02 14.04; Si145 8.54 8.26 18.06; C146 9.32 6.69 18.66; H147 9.54 6.77 19.72; H148 8.66 5.84 18.50; H149 10.26 6.50 18.13; H150 8.15 8.10 16.58; H151 7.24 8.55 18.70; H152 9.43 9.45 18.12", "the saddle": "Ge11 8.96 8.12 14.95; Ge12 11.44 8.13 15.41; Ge23 8.22 5.94 14.02; Ge24 12.08 6.16 14.01; Ge27 8.22 10.29 14.01; Ge28 12.08 10.08 14.00; Si145 10.14 8.32 17.81; C146 10.91 6.76 18.47; H147 10.72 6.67 19.54; H148 10.47 5.89 17.98; H149 11.99 6.74 18.28; H150 8.82 8.16 16.62; H151 8.90 8.53 18.63; H152 10.86 9.61 17.97", "the path's end": "Ge11 8.84 8.12 15.19; Ge12 11.35 8.12 15.24; Ge23 8.25 6.01 14.04; Ge24 12.06 6.13 13.95; Ge27 8.25 10.23 14.04; Ge28 12.07 10.12 13.97; Si145 12.36 7.99 17.39; C146 12.18 6.26 18.08; H147 12.57 6.21 19.10; H148 11.14 5.95 18.09; H149 12.74 5.55 17.47; H150 8.40 8.11 16.66; H151 11.72 9.00 18.29; H152 13.80 8.36 17.23"}, "run_times": ["relaxations with the learned potential PET-MAD and D3(BJ) (144 atoms): 37 s on 8 vCPUs (AMD EPYC).", "r²SCAN+rVV10 relaxation in our DFT code, with the learned potential PET-MAD choosing the steps, 5 runs (144 to 152 atoms): 73 to 423 s each on 16 vCPUs (AMD EPYC, Intel Xeon).", "r²SCAN+rVV10 single point in our DFT code, with a search for lower electronic states, 8 runs (144 to 152 atoms): 164 to 341 s each on 16 vCPUs (AMD EPYC).", "search for the step's paths with the learned potential PET-MAD and D3(BJ), 2 runs (152 to 166 atoms): 2,234 to 3,453 s each on 16 vCPUs (AMD EPYC, Intel Xeon).", "r²SCAN+rVV10 relaxation of a molecule in our DFT code, with the learned potential PET-MAD choosing the steps (8 atoms): 19 s on 8 vCPUs (AMD EPYC).", "r²SCAN+rVV10 single point of a molecule in our DFT code, with a search for lower electronic states (8 atoms): 18 s on 8 vCPUs (AMD EPYC).", "r²SCAN+rVV10 search for saddles and their ends in our DFT code, with the learned potential PET-MAD choosing the steps (152 atoms): 3,584 s on 16 vCPUs (AMD EPYC).", "rev-vdW-DF2 single point of a molecule in our DFT code, with a search for lower electronic states (8 atoms): 14 s on 8 vCPUs (AMD EPYC).", "RPBE single point of a molecule in our DFT code, with a search for lower electronic states (8 atoms): 9 s on 8 vCPUs (AMD EPYC).", "HSE06-D3(BJ) single point of a molecule in our DFT code, with a search for lower electronic states (8 atoms): 14 s on 8 vCPUs (AMD EPYC).", "rev-vdW-DF2 single point in our DFT code, with a search for lower electronic states (144 atoms): 206 s on 16 vCPUs (AMD EPYC).", "RPBE single point in our DFT code, with a search for lower electronic states (144 atoms): 187 s on 16 vCPUs (AMD EPYC).", "HSE06-D3(BJ) single point in our DFT code, with a search for lower electronic states (144 atoms): 34 s on one H200.", "rev-vdW-DF2 single points on 3 structures in our DFT code, with a search for lower electronic states (152 atoms): 744 s on 16 vCPUs (AMD EPYC).", "RPBE single points on 3 structures in our DFT code, with a search for lower electronic states (152 atoms): 728 s on 16 vCPUs (AMD EPYC).", "HSE06-D3(BJ) single points on 3 structures in our DFT code, with a search for lower electronic states (152 atoms): 116 s on one H200.", "r²SCAN+rVV10 force constants by finite differences in our DFT code, 4 runs (144 to 152 atoms): 1,102 to 8,690 s each on 16 vCPUs (AMD EPYC, Intel Xeon).", "r²SCAN+rVV10 force constants by finite differences in our DFT code (8 atoms): 98 s on 8 vCPUs (AMD EPYC)."]}